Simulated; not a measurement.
{"formula": "C8H6N2", "space_group": "P2_12_12_1", "property": "orbital make-up of the electronic states", "method": {"name": "r²SCAN+rVV10, with Löwdin's projections of the states", "program": "our DFT code", "known_error": "In our tests on 61 crystals, our DFT code and VASP agreed within 0.05 eV on a centre and 1 point on a share nine times in ten, but another choice of orbitals often changes a share by 10 to 60% of itself, and typically moves a centre by 0.1 eV, or by 0.3 for an early metal's d and 0.7 for a metal's p."}, "notes": ["Our DFT code projects the states on free atoms' orbitals, made orthogonal by Löwdin's method, and our own script averages over energy, so counts and shares are approximate.", "A shell's centre is the mean energy of the middle 80% of its filled states, over all its element's atoms, and its marks are the means around their 10% and 90% points. Its count includes its share of the bonds, so a formally empty shell has one too.", "Energies are from the valence-band top, and states are counted down to −12 eV. A shell may have gaps between its marks, so its centre is a mean and needn't be a level. Weight in a distant band can pull a mark far out, and the centre too.", "The shares of the highest filled and the lowest empty state are means over any states that are degenerate with them. Those within 0.3 eV can differ, since a flatter band nearby can outweigh that state.", "The rest of the states lies in shells that aren't named, such as most elements' outer s, or in no orbital, as between the atoms.", "The remaining notes are on the crystal's structure and ground state.", "In a crystal of molecules, the gap in r²SCAN+rVV10 was typically 35 to 45% narrower than by G₀W₀ in our tests."], "caution": "Some of these results are doubtful; see the notes after them.", "structure": {"cell": {"a": 3.759, "b": 7.019, "c": 22.793}, "sites": [["C", "4a", -0.0092, 0.1474, 0.3562], ["C", "4a", -0.0936, 0.9088, 0.454], ["C", "4a", 0.196, 0.3419, 0.1018], ["C", "4a", 0.1484, 0.4623, 0.1517], ["C", "4a", 0.0885, 0.2086, 0.4111], ["C", "4a", 0.1254, 0.77, 0.7102], ["C", "4a", 0.0763, 0.8884, 0.6607], ["C", "4a", 0.0501, 0.0872, 0.46], ["H", "4a", 0.0148, 0.2383, 0.3178], ["H", "4a", 0.0462, 0.8229, 0.753], ["H", "4a", -0.1294, 0.8173, 0.4917], ["H", "4a", -0.0369, 1.0296, 0.6666], ["H", "4a", 0.1936, 0.3512, 0.4173], ["H", "4a", 0.3667, 0.8649, 1.0031], ["N", "4a", 0.3369, 0.1642, 0.1073], ["N", "4a", 0.2385, 0.4019, 0.2064]], "relaxed_in": "r²SCAN+rVV10", "starting_structure": "a measured one from the Crystallography Open Database"}, "values": {"filled_shells": {"C 2p": {"electrons_per_atom": 2.8, "centre_eV": -4.92, "lower_mark_eV": -9.8, "upper_mark_eV": -0.8}, "H 1s": {"electrons_per_atom": 0.7, "centre_eV": -5.77, "lower_mark_eV": -10.0, "upper_mark_eV": -3.1}, "N 2p": {"electrons_per_atom": 3.5, "centre_eV": -3.65, "lower_mark_eV": -9.3, "upper_mark_eV": -0.3}}, "shares_within_0.3_eV_of_the_valence_band_top_percent": {"N 2p": 44, "C 2p": 41, "H 1s": 4, "the rest": 11}, "shares_within_0.3_eV_of_the_conduction_band_bottom_percent": {"C 2p": 53, "N 2p": 43, "the rest": 3}, "shares_of_the_highest_filled_state_percent": {"N 2p": 54, "C 2p": 27, "H 1s": 5, "the rest": 14}, "shares_of_the_lowest_empty_state_percent": {"C 2p": 58, "N 2p": 38, "the rest": 3}}, "ground_state": {"method": "r²SCAN+rVV10", "program": "our DFT code", "energy_above_hull_meV_per_atom": 231, "magnetic_order": "none"}, "notes_on_the_results": {"notes": ["What a shell has below the lowest energy that is counted, as in the 2s bands of N, O and F, is left out, so its count can be short. That limit may run through a band here, so the marks and centres of H 1s may depend on it.", "The remaining notes are on the crystal's structure and ground state.", "The crystal's relaxation moved far from the starting structure.", "Its volume ends 10% smaller and its cell's a ends 7% shorter than in the measured structure from which it began. The calculation leaves out thermal and zero-point expansion."]}, "run_times": {"this_property": ["Our DFT code, r²SCAN+rVV10 single point with density of states (64 atoms, 84 k-points, 360-point k-mesh for the density of states): 3.7 min on 16 vCPUs (Intel Xeon)."]}}